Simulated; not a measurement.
{"formula": "RbH2PO3Se", "space_group": "Cm", "property": "Bader charges", "method": {"name": "r²SCAN, with Bader's analysis of the density", "program": "our DFT code", "known_error": "In our tests on over 100 crystals, our DFT code's and VASP's mean charges of an element differed by 0.01 e in the median, and by about 0.3 e at most, in perchlorates, where our DFT code's match a calculation with all the electrons."}, "notes": ["A Bader charge is not an oxidation state: in a salt it's usually smaller, and in an alloy it also counts how the atoms share the space.", "Our own script averages the atoms' charges, and gives any maximum of the density on a bond between two like atoms of a non-metal or metalloid to those atoms.", "The remaining notes are on the crystal's structure and ground state.", "The gap in r²SCAN is typically 20 to 30% too narrow, by our tests."], "values": {"mean_charges_e": {"Rb": 0.86, "H": 0.67, "P": 2.95, "O": -1.5, "Se": -0.66}, "mean_basin_volumes_Å3": {"Rb": 26.9, "H": 1.3, "P": 6.3, "O": 17.5, "Se": 39.8}}, "structure": {"cell": {"a": 6.659, "b": 6.497, "c": 6.216, "beta": 107.3}, "sites": [["Rb", "2a", 0, 0, 0], ["H", "4b", 0.1661, 0.1997, 0.5883], ["P", "2a", 0.4943, 0, 0.5156], ["O", "2a", 0.2645, 0, 0.5116], ["O", "4b", 0.1048, 0.3097, 0.665], ["Se", "2a", 0.55, 0, 0.1955]], "relaxed_in": "r²SCAN", "starting_structure": "a calculated one from the Alexandria database"}, "ground_state": {"method": "r²SCAN", "program": "our DFT code", "energy_above_hull_meV_per_atom": 0, "magnetic_order": "none"}, "run_times": {"this_property": ["Our DFT code, r²SCAN single point with Bader charges (8 atoms, 288 k-points): 31 s on 4 vCPUs (Intel Xeon)."]}}